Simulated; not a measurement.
{"formula": "La2Ti3O9", "space_group": "P2_1", "property": "Bader charges", "method": {"name": "r²SCAN, with Bader's analysis of the density", "program": "our DFT code", "known_error": "In our tests on over 100 crystals, our DFT code's and VASP's mean charges of an element differed by 0.01 e in the median, and by about 0.3 e at most, in perchlorates, where our DFT code's match a calculation with all the electrons."}, "notes": ["Sites are numbered by element in the order of the structure's list, and are given only where an element's atoms differ by 0.05 e or more.", "A Bader charge is not an oxidation state: in a salt it's usually smaller, and in an alloy it also counts how the atoms share the space.", "Our own script averages the atoms' charges, and gives any maximum of the density on a bond between two like atoms of a non-metal or metalloid to those atoms.", "The remaining notes are on the crystal's structure and ground state.", "In a wide-gap oxide of Ti, V, Nb, Ta, Mo or W, the gap in r²SCAN is typically 0 to 15% below the measured edge of absorption, by our tests."], "caution": "The crystal's structure or ground state is in some doubt; see the notes after the results.", "values": {"mean_charges_e": {"La": 2.24, "Ti": 2.25, "O": -1.25}, "charges_of_unlike_sites_e": {"Ti1": 2.2, "Ti2": 2.33, "Ti3": 2.21, "O1": -1.2, "O2": -1.27, "O3": -1.26, "O4": -1.27, "O5": -1.28, "O6": -1.21, "O7": -1.25, "O8": -1.24, "O9": -1.23}, "mean_basin_volumes_Å3": {"La": 19.0, "Ti": 7.8, "O": 15.1}}, "structure": {"cell": {"a": 8.483, "b": 5.816, "c": 8.754, "beta": 113.82}, "sites": [["La", "2a", 0.2023, 0, 0.0853], ["La", "2a", 0.1789, 0.5117, 0.7419], ["Ti", "2a", 0.0987, 0.4644, 0.3054], ["Ti", "2a", 0.4956, 0.7333, 0.4771], ["Ti", "2a", 0.5263, 0.4358, 0.1853], ["O", "2a", 0.0264, 0.3774, 0.458], ["O", "2a", -0.0048, 0.7453, 0.8542], ["O", "2a", -0.0085, 0.2241, 0.8067], ["O", "2a", 0.3126, 0.3708, 0.031], ["O", "2a", 0.3422, 0.4634, 0.3786], ["O", "2a", 0.3467, 0.9757, 0.3924], ["O", "2a", 0.3276, 0.8672, 0.9081], ["O", "2a", 0.4347, 0.2207, 0.7036], ["O", "2a", 0.4074, 0.704, 0.6656]], "relaxed_in": "r²SCAN", "starting_structure": "a calculated one from the Materials Project"}, "ground_state": {"method": "r²SCAN", "program": "our DFT code", "energy_above_hull_meV_per_atom": 90, "magnetic_order": "none"}, "notes_on_the_results": {"notes": ["The remaining notes are on the crystal's structure and ground state.", "The crystal's relaxation moved far from the starting structure.", "Another structure of this formula, one from the Materials Project in space group C2, lies 60 meV per atom below the crystal."]}, "run_times": {"this_property": ["Our DFT code, r²SCAN single point with Bader charges (28 atoms, 96 k-points): 32 s on 16 vCPUs (AMD EPYC)."]}}